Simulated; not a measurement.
{"formula": "In2Mo2O7(SeO3)2·H2O", "space_group": "C2/c", "property": "relaxed structure and formation energy", "method": {"name": "r²SCAN", "program": "dft", "known_error": "On oxides and halides in our tests, it missed measured formation enthalpies by 0.07 eV per atom and volumes by 1% on average. Its competing phases and elements may have used any of our builds. Put on one zero, their energies agreed within 0.13 meV per atom in nine of ten, but about one magnetic run in fifty ended in another state."}, "notes": ["The hull is built from a list of measured and predicted phases of these elements, in the same method. Most of those were relaxed by a learned potential and then loosely by DFT, which in a few left the potential's cell as it was.", "In our tests the cohesive energies of 22 transition metals missed by 0.4 eV per atom on average, and a compound carries its elements' errors in proportion.", "A label such as O1 counts that element's sites, in the structure's order.", "Our list of phases has no other structure of this formula, so none was compared.", "In a wide-gap oxide of Ti, V, Nb, Ta, Mo or W, the gap in r²SCAN is typically 0 to 15% below the measured edge of absorption, by our tests."], "structure": {"cell": {"a": 20.36, "b": 5.594, "c": 13.812, "beta": 132.23}, "sites": [["In", "8f", 0.2309, 0.1498, 0.0952], ["Mo", "8f", 0.1028, 0.1404, 0.2954], ["H", "8f", 0.0293, 0.2822, 0.8266], ["Se", "8f", 0.1189, 0.3507, 0.5672], ["O", "4e", 0, 0.2822, 0.25], ["O", "4e", 0, 0.8212, 0.25], ["O", "8f", 0.0661, 0.064, 0.1473], ["O", "8f", 0.1218, 0.3926, 0.0043], ["O", "8f", 0.1355, 0.1367, 0.4946], ["O", "8f", 0.1641, 0.3992, 0.3358], ["O", "8f", 0.1866, 0.099, 0.8996], ["O", "8f", 0.2228, 0.3375, 0.7161]], "relaxed_in": "r²SCAN", "before_relaxation": {"source": "a measured one from the Crystallography Open Database", "space_group": "C2/c", "cell": {"a": 20.179, "b": 5.567, "c": 13.669, "beta": 131.72}, "sites": [["In", "8f", 0.2294, 0.1526, 0.0943], ["Mo", "8f", 0.1032, 0.1409, 0.2959], ["H", "8f", 0.0204, 0.2662, 0.8162], ["Se", "8f", 0.1185, 0.3488, 0.5686], ["O", "4e", 0, 0.2854, 0.25], ["O", "4e", 0, 0.8201, 0.25], ["O", "8f", 0.0677, 0.0671, 0.1476], ["O", "8f", 0.1206, 0.3942, 0.0055], ["O", "8f", 0.1342, 0.1342, 0.4947], ["O", "8f", 0.1652, 0.3974, 0.3381], ["O", "8f", 0.1866, 0.1005, 0.8993], ["O", "8f", 0.2224, 0.3363, 0.7157]]}}, "values": {"formation_energy_eV_per_atom": -1.563, "energy_above_hull_meV_per_atom": 0, "cohesive_energy_eV_per_atom": 4.54, "band_gap_eV": 3.52, "gap_is_direct": false, "least_direct_gap_eV": 3.57, "density_g_per_cm3": 4.59, "volume_Å3_per_atom": 13.24, "magnetic_order": "none", "dimensions_of_bonding": 3, "is_polar": false, "nearest_neighbours_Å": {"H–O": 0.98, "Mo–O": 1.69, "Se–O": 1.69, "In–O": 2.09}, "neighbours": {"In": "6 O at 2.09 to 2.22 Å [InO₆ octahedron, angles 71 to 107°]", "Mo": "5 O (4 at 1.69 to 1.91 and 1 at 2.36 Å) [1 more O at 2.49 Å]", "H": "1 O at 0.98 Å, facing 1 O at 1.93 Å (O–H···O 158°)", "Se": "3 O (1 at 1.69, 1 at 1.70 and 1 at 1.73 Å) [SeO₃ trigonal pyramid]", "O1": "2 Mo at 1.91 Å (131° apart)", "O2": "2 H at 0.98 Å (108° apart)", "O3": "1 Mo at 1.69 Å", "O4 and O8": "1 Se at 1.69 to 1.70 Å and 1 In at 2.09 to 2.15 Å (Se–O–In 128 to 131°)", "O5": "1 Se at 1.73 Å, 1 In at 2.16 Å and 1 Mo at 2.36 Å", "O6": "1 Mo at 1.74 Å and 1 In at 2.17 Å (Mo–O–In 164°)", "O7": "1 Mo at 1.86 Å and 2 In at 2.15 and 2.22 Å"}, "shortest_distances_of_other_pairs_Å": {"In–In": 3.39, "Mo–Mo": 3.47, "In–Mo": 3.47}, "lowest_mixture_of_other_formulas": [{"formula": "In(SeO3)(OH)", "space_group": "P-1", "share_of_atoms": 0.636, "formation_energy_eV_per_atom": -1.263, "structure_is_from": "the Materials Project"}, {"formula": "MoO3", "space_group": "P2_1/c", "share_of_atoms": 0.364, "formation_energy_eV_per_atom": -2.069, "structure_is_from": "the Materials Project"}], "energy_above_that_mixture_meV_per_atom": -6}, "measured": ["Measured at an unlisted temperature: a = 20.179 Å, b = 5.567 Å, c = 13.669 Å and β = 131.72° (Kong et al., Dalton Transactions, 2009; COD 7001533). The relaxed volume is 1.6% larger. In the measured cell, the relaxed fractional coordinates put every atom but H within 0.04 Å of its measured place, and every H within 0.17 Å. A measured place of H is often rough, above all where it was found with X-rays, which hardly see H and put it too near the atom that it is bonded to.", "Measured: volume 13.02 Å³/atom (293 K, diffraction)."], "notes_on_the_results": {"notes": ["DFT reaches this structure both by itself and after a learned potential has taken the relaxation's first steps. No distortion of lower symmetry was looked for, except any that an order of spins or orbitals brings, so the crystal may be unstable against one.", "Through its 6 O, In shares edges with 1 In and 1 Mo, and corners with 2 Mo and 3 Se. Through its 5 O, Mo shares an edge with 1 In, and corners with 2 In, 1 Mo (Mo–O–Mo 131°) and 1 Se. Through its 3 O, Se shares corners with 3 In and 1 Mo.", "The formation energy is relative to tetragonal In, bcc Mo, H₂ molecules, trigonal Se and O₂ molecules.", "The MoO₃ in the mixture lies 28 meV per atom below a measured form, which is in space group Pnma (COD 9014987).", "The relaxed crystal is itself among the listed phases, one from the Materials Project, and the Materials Project or the COD lists a sample in its space group.", "No moments survive from a start with parallel spins.", "The band gap is indirect, from a point near k = (0.55, 0.23, 0.21) to a point near k = (0.77, 0, 0.07). At their nearest, the two edges' k-points lie 0.27 Å⁻¹ apart. The least direct gap lies at a point near k = (0.83, 0.14, 0.08). Here k is in the reciprocal axes of the conventional cell."]}, "run_times": {"relaxation_and_ground_state": ["The learned potential PET-MAD, first guess at the structure, which DFT may not use (44 atoms): 22 s on 4 vCPUs (AMD EPYC).", "r²SCAN single point, 3 runs (44 atoms): from 11 s (24 k-points, spin-polarised) to 20 s (81 k-points) on 16 vCPUs (AMD EPYC), summing to 50 s.", "r²SCAN relaxation, 2 runs (44 atoms): 26 s (24 k-points, 7 steps) and 28 s (12 k-points, 9 steps) on 16 vCPUs (AMD EPYC).", "r²SCAN single point with band energies, 3 runs (44 atoms, 24 k-points): from 13 s (bands at 10 k-points) to 20 s (bands at 36 k-points) on 16 vCPUs (AMD EPYC), summing to 51 s.", "Together these used 43 vCPU-minutes."]}}